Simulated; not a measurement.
{"title": "A matched pair for the selective deposition of Mo: Mo(cht)(CO)₃, with pyridine as the inhibitor, on W(110) and on Si₃N₄", "precursor": "Mo(cht)(CO)₃ [tricarbonyl(cycloheptatriene)molybdenum]", "inhibitor": "pyridine", "co-reactant": "H₂ [hydrogen]", "series": ["Selective deposition: each precursor, after pyridine, on two surfaces. The first is bare W(110), and the second is amorphous Si₃N₄ with 4.3 NH₂ and 4.3 NH per nm²", "Selective deposition: Mo(cht)(CO)₃ [tricarbonyl(cycloheptatriene)molybdenum], after each inhibitor, on two surfaces. The first is bare W(110), and the second is amorphous Si₃N₄ with 4.3 NH₂ and 4.3 NH per nm²"], "method": "Plane-wave PAW DFT, on periodic slabs. Learned potentials quenched any glass and proposed the poses and paths, and r²SCAN+rVV10 refined the lowest, so it gives the structures, bond lengths and charges. The other functionals' energies are single points on those structures, with hybrids only where the slab has a gap. A lower pose or path may exist, and only a few sorts of first reaction were searched. On a layer those were up to three sorts at what is left of the surface, and one attack on the inhibitor.", "known_errors": "Such calculations failed our test of whether they predict a measured selectivity. A kinetic rule, which we fixed beforehand, turned their energies into a call of growth on one surface, on the other, or with no selectivity. It was right for 22 of 50 published cases (44%), where always saying “no selectivity” is right for 25. Of the 25 selective cases it got 6 and had 3 backwards, and it called 9 of the other 25 selective. Where all the functionals agreed it was right for 19 of 38. On 24 further cases it got 11, as does that same guess. This tests the slabs, the energies and that rule together, and says nothing of any one energy's accuracy. The simpler comparisons of rates that are given here weren't tested themselves, and neither they nor the methods' agreement should be read as a forecast of whether or where a film grows. Each surface is one small, ideal patch, which is taken to stay as it is. A rate is that of the most reactive site that was found, however scarce, so a face with few such sites can seem as reactive as one with many. Steps, grain boundaries, dirt, later reactions, the precursor's decomposition in the gas and the growth of nuclei are left out, so a ratio of first steps' rates isn't a film's selectivity. This method's transition states missed our check against measurements: r²SCAN+rVV10 put 18 of 19, mostly of small molecules on silicon and metals, lower against the gas than experiments do, and was off by 0.38 eV on average (76% of their mean size, or 3.7 decades in a rate at 250 °C), and rev-vdW-DF2 by 0.30 eV (59%). A second check judged r²SCAN+rVV10's mean errors by pass marks that we fixed beforehand. Its measurements are mostly of small molecules, and its desorptions mostly of weakly bound ones, near 200 K. The 55 free-energy barriers to desorption from metals were 22% off, mostly too high, which passes, but is no better than guessing one value for all (rev-vdW-DF2 was 30% off, mostly too low, and misses). Without Au and Ag r²SCAN+rVV10's error is 32%, which would miss. The 31 on bare oxides and graphite were 18% off, which passes (rev-vdW-DF2 was 29% off, and misses). The 20 prefactors of desorption were 1.5 decades off, mostly too high, which only just passes, but is no better than guessing one value for all. The 16 free-energy barriers to a first reaction on metals were 26% off, mostly too low, which misses (rev-vdW-DF2 was 26% off, mostly too low, and misses). The 14 free-energy barriers to a layer's decomposition on metals were 51% off, mostly too high, which misses, and is no better than guessing one value for all (rev-vdW-DF2 was 50% off, and misses). The worst was four times too high, in a perfect layer that left its fragments no free site, and 3 more layers gave no value. The 10 chances that a precursor reacts at a collision were 4.2 decades off, too high in 8, which misses, and is no better than guessing one value for all (rev-vdW-DF2 was 4.0 decades off, too high in 8, and misses). About half of those references are our estimates from the dose that saturates a face, whereas the calculation is for its best site. The 12 chances that H₂ or CH₄ reacts at a collision with a metal were 1.6 decades off, too high in 12, which passes (rev-vdW-DF2 was 1.0 decades off, too high in 10, and passes). The 43 full layers' densities were 27% off, which misses. On metals the outcome was right for 42 of 43 molecules that react on heating, and 18 of 27 that leave whole, which misses. Another 5 of its slowest cases hadn't ended. No rate was checked for a precursor of Mo, Ru or Hf, on a native oxide, or for any precursor on a layer. The Si₃N₄ slab isn't in its lowest form. The values here count from the slab as it was prepared, unless they say otherwise.", "definitions": "Energies are electronic ones, in eV, with no zero-point term. A binding energy, a top and a reaction energy count from the surface and the molecule apart, and are negative where they lie lower. A reaction's top is its highest saddle, or what stands in for one, and its products may lie higher still. Its barrier is that top above the whole molecule's bound state, as it's given. No barrier was searched between that state and the gas or a path's start, so the desorption barrier is taken as the binding's size. A reaction's values are those of the site where its path was followed, and its product may lie lower at another. A table of the fastest reaction's rates takes each method's own fastest at each temperature. But on a layer each reaction's way in from the gas was followed too, and gives the top where it's the harder step. A layer's loss counts from the intact layer, with any co-reactant apart. It's that of one of the better-held molecules, so a weaker one may go sooner, and the last ones later. A method that has no value for it is given r²SCAN+rVV10's in the fates. Those and the uptakes are a freshly dosed layer's, before any co-reactant. A star marks what is bound to the surface, and ·H a molecule or ligand that has taken up a hydrogen.", "rates": {"about": "Rates are by transition-state theory, from each named method's energies on r²SCAN+rVV10's structures, with a value for each temperature. The spread is the range of the methods' logarithms. rev-vdW-DF2 and optB88-vdW are close kin, so their agreement shows little. Gases are ideal, with their translation, rigid rotation, symmetry number and spin. Calculated vibrations are r²SCAN+rVV10's harmonic ones, of the whole molecule and of the surface's light atoms that it engages. A small imaginary one counts as real, and any under 50 cm⁻¹ is raised to that. Estimated vibrations come from a rule of ours, which turns a gas's rigid motions into soft vibrations and is fitted to calculated ones, so their prefactors are only typical ones. On 919 calculated states, most of them outside that fit, it misses the free energy's thermal part by 12% on average (about 13-fold in a rate at 280 °C), and by far more with bulky ligands, so it's shifted to match a like calculated state where there is one. For a bulky precursor that is bonded or reacting on an insulator's layer, that shift instead comes from fits of ours to how tightly its structure is held, made on about 4,000 calculated states. With each face left out in turn, they miss those states' thermal part by 5% on average (about threefold in a rate at 250 °C). They're less sure in the most crowded states, and at a top that is no saddle. On a conductor's layer the same fits are used, and are less sure, since they were made on insulators. They're corrected there by half of their mean miss on the clean face, for that precursor or else for others. Every site is taken to cover 0.2 nm², to match the calculated one, to ignore its neighbours and to trap each molecule that strikes it while it's empty. Desorption follows from that by detailed balance. “At once” marks a constant over kT/h, about 10¹³ s⁻¹, where this theory fails and no spread is given. A reaction's rate is how fast an unreacted site is converted for good, if that were its only reaction. A product can fall back until its by-product leaves, or until a further step uses it up, which is assumed to take a second. Only the time that a site spends unreacted is counted, so a rate can exceed that step's. A layer's group that leaves as a molecule counts as lost only once it's in the gas. An H atom that splits off an arriving molecule on a metal is assumed not to return. The rate includes the wait for a molecule, so it can't exceed the collisions, and methods that all reach that limit may still differ on the barrier. Tunnelling, other conformers and a weakly bound molecule's free gliding are left out, so the spread isn't the whole error. These are single steps on an ideal face, and not rates of growth.", "celsius": [150, 250, 350], "pressures_Pa": {"precursor": 10, "inhibitor": 100, "co-reactant": 100}}, "surfaces": {"W(110)": {"is": "bare W(110)", "work_function_eV": {"r²SCAN+rVV10": 4.99}}, "Si₃N₄": {"is": "amorphous Si₃N₄ with 4.3 NH₂ and 4.3 NH per nm²", "note": "This is one patch of 1.2 nm² of one glass, whose sites differ from each other and from other patches'. Its top has tetrahedra that share an edge, which may be unusually reactive.", "slab's_band_edges_from_the_vacuum_eV": {"r²SCAN+rVV10": {"highest_filled": -4.53, "lowest_empty": -0.76}, "HSE06-D3(BJ)": {"highest_filled": -5.15, "lowest_empty": -0.75}}}}, "precursor_on_the_clean_surfaces": {"W(110)": {"cell": "1.13 nm², 64 atoms before the gas, 3×3 k-points and 540 eV", "doubts": ["Some of these results are doubtful; see the notes after them."], "whole_molecule": {"held_by": "4 bonds between its Mo and the face's W, 9 bonds between its C and the face's W and 3 bonds between its O and the face's W", "shortest_distances_Å": {"its Mo to the face's W": 2.71, "its C to the face's W": 2.13, "its O to the face's W": 2.07}, "its_most_stretched_bond": "Mo–C, by 55%", "bader_charge_of_the_bound_molecule_e": -2.95, "binding_energy_eV": {"r²SCAN+rVV10": -6.57, "rev-vdW-DF2": -5.75, "optB88-vdW": -5.32, "spread": "1.25 eV (19%)"}, "vibrations": "calculated", "desorption": {"log10_prefactor_per_second_at_250_C": 21.5, "log10_rate_constant_per_second": {"r²SCAN+rVV10": [-58.3, -43.1, -32.7], "rev-vdW-DF2": [-48.5, -35.1, -26.1], "optB88-vdW": [-43.4, -31.0, -22.6], "spread": [14.9, 12.1, 10.1]}}}, "fastest_reaction_by_r²SCAN+rVV10_at_250_C": {"equation": "Mo(cht)(CO)₃ → C₁₀H₇MoO₃* + H*, by C–H scission", "doubts": ["Some of these results are doubtful; see the notes after them."], "sort": "scission of one of its C–H bonds", "lengths_at_its_top_Å": {"C–H, parting": 1.54}, "bader_charge_of_the_gas's_atoms_at_its_end_e": -4.06, "barrier_eV": {"r²SCAN+rVV10": 0.46, "rev-vdW-DF2": 0.5, "optB88-vdW": 0.61, "spread": "0.15 eV (33%)"}, "top_eV": {"r²SCAN+rVV10": -6.11, "rev-vdW-DF2": -5.25, "optB88-vdW": -4.71, "spread": "1.40 eV (23%)"}, "reaction_energy_eV": {"r²SCAN+rVV10": -7.28, "rev-vdW-DF2": -6.3, "optB88-vdW": -5.76, "spread": "1.52 eV (21%)"}, "vibrations": "calculated", "log10_prefactor_per_second_at_250_C": 12.9, "notes_on_the_results": {"doubts": ["Its reaction energy is that of a lower form of the product, to which no way was calculated."]}}, "log10_rate_of_the_fastest_reaction_per_site_per_second": {"r²SCAN+rVV10": [4.2, 4.1, 4.1], "rev-vdW-DF2": [4.2, 4.1, 4.1], "optB88-vdW": [4.2, 4.1, 4.1], "spread": [0.0, 0.0, 0.0]}, "other_reactions": [{"equation": "Mo(cht)(CO)₃ → Mo(cht)(CO)₂* + CO*", "doubts": ["Some of these results are doubtful; see the notes after them."], "r²SCAN+rVV10": {"reaction_energy_eV": -6.89}, "notes_on_the_results": {"doubts": ["At 250 °C its product mostly falls back.", "Its reaction energy is that of a lower form of the product, to which no way was calculated."]}}], "notes_on_the_results": {"doubts": ["The bound molecule has a bond far longer than in the gas (Mo–C, by 55%), so it's only loosely called whole. Its binding, and the barriers that count from it, are those of a molecule that has already opened or partly come apart."]}}}, "inhibitor_on_the_clean_surfaces": {"W(110)": {"cell": "1.13 nm², 64 atoms before the gas, 3×3 k-points and 510 eV", "whole_molecule": {"held_by": "1 bond between its N and the face's W and 9 bonds between its C and the face's W", "shortest_distances_Å": {"its N to the face's W": 2.08, "its C to the face's W": 2.19}, "its_most_stretched_bond": "N–C, by 6%", "bader_charge_of_the_bound_molecule_e": -1.25, "binding_energy_eV": {"r²SCAN+rVV10": -3.34, "rev-vdW-DF2": -2.88, "optB88-vdW": -2.62, "spread": "0.72 eV (22%)"}, "vibrations": "calculated", "desorption": {"log10_prefactor_per_second_at_250_C": 18.5, "log10_rate_constant_per_second": {"r²SCAN+rVV10": [-21.6, -13.9, -8.7], "rev-vdW-DF2": [-16.1, -9.5, -5.0], "optB88-vdW": [-12.9, -6.9, -2.9], "spread": [8.7, 7.0, 5.8]}}}, "fastest_reaction_by_r²SCAN+rVV10_at_250_C": {"equation": "pyridine → C₅H₄N* + H*, by C–H scission", "doubts": ["Some of these results are doubtful; see the notes after them."], "sort": "scission of one of its C–H bonds", "lengths_at_its_top_Å": {"C–H, parting": 1.65}, "bader_charge_of_the_gas's_atoms_at_its_end_e": -1.91, "barrier_eV": {"r²SCAN+rVV10": 0.79, "rev-vdW-DF2": 0.72, "optB88-vdW": 0.75, "spread": "0.07 eV (9%)"}, "top_eV": {"r²SCAN+rVV10": -2.56, "rev-vdW-DF2": -2.16, "optB88-vdW": -1.87, "spread": "0.69 eV (27%)"}, "reaction_energy_eV": {"r²SCAN+rVV10": -3.61, "rev-vdW-DF2": -3.11, "optB88-vdW": -2.83, "spread": "0.78 eV (22%)"}, "vibrations": "calculated", "log10_prefactor_per_second_at_250_C": 13.5, "notes_on_the_results": {"doubts": ["By r²SCAN+rVV10 at 250 °C its H could return within a second, so its rate holds only if that H is carried off."]}}, "log10_rate_of_the_fastest_reaction_per_site_per_second": {"r²SCAN+rVV10": [5.2], "optB88-vdW": [5.3]}}, "Si₃N₄": {"cell": "1.16 nm², 105 atoms before the gas, 1×1 k-points and 510 eV", "whole_molecule": {"held_by": "1 bond between its N and the face's Si", "shortest_distances_Å": {"its N to the face's Si": 2.22}, "bader_charge_of_the_bound_molecule_e": 0.0, "binding_energy_eV": {"r²SCAN+rVV10": -0.68, "rev-vdW-DF2": -0.63, "optB88-vdW": -0.75, "HSE06-D3(BJ)": -0.72, "ωB97M-V": -0.72, "spread": "0.12 eV (18%)"}, "vibrations": "calculated", "desorption": {"log10_prefactor_per_second_at_250_C": 17.0, "log10_rate_constant_per_second": {"r²SCAN+rVV10": [10.3, 11.6, 12.4], "rev-vdW-DF2": [10.9, 12.1, 12.9], "optB88-vdW": [9.5, 10.9, 11.9], "HSE06-D3(BJ)": [9.8, 11.2, 12.1], "ωB97M-V": [9.8, 11.2, 12.1], "spread": [1.4, 1.2, 1.0]}}}, "reactions": "None was found, of the sorts that are searched."}}, "inhibitor_layers": {"W(110)": {"form": "a layer of C₅H₄N from pyridine, held by N–W and C–W bonds (pyridine → C₅H₄N* + ½ H₂)", "molecules_in_the_cell": 7, "molecules_per_nm2": 4.7, "height_Å": 5.1, "bonds_to_the_face": {"N–W": {"for_each_molecule": 1.6, "mean_Å": 2.21}, "C–W": {"for_each_molecule": 2.1, "mean_Å": 2.31}}, "share_of_the_face_hidden_from_above": 0.95, "widest_opening_from_above_Å": 1.1, "widest_opening_with_one_missing_Å": 2.1, "energy_of_adding_the_first_eV": {"r²SCAN+rVV10": -2.52, "rev-vdW-DF2": -2.24, "optB88-vdW": -2.05, "spread": "0.47 eV (19%)"}, "loss_by_H₂": {"equation": "C₅H₄N* + H₂ → pyridine + H*", "doubts": ["Some of these results are doubtful; see the notes after them."], "reaction_energy_with_the_by_product_in_the_gas_eV": {"r²SCAN+rVV10": 0.58, "rev-vdW-DF2": 0.52, "optB88-vdW": 0.58, "spread": "0.06 eV (10%)"}, "vibrations": "calculated", "notes_on_the_results": {"doubts": ["Its path passes through a minimum at -1.35 eV in r²SCAN+rVV10, and its rate includes the wait there, with another state's vibrations standing in for that minimum's.", "Its saddle is very loose, or another motion's.", "The layer is crowded, in that its weakest molecule gains 1.6 eV less than a lone one in r²SCAN+rVV10. Any one molecule's loss can relieve that, so a fast loss may only thin the layer."]}}}, "Si₃N₄": {"no_layer": "No layer was built, since by r²SCAN+rVV10 the whole molecule leaves within a second even at 100 °C, and no reaction that was found would leave a lasting product within an hour at 1 kPa and up to 400 °C."}}, "precursor_on_a_full_layer": {"W(110)": {"cell": "1.48 nm², with 154 atoms in the slab and its layer, 2×2 k-points and a cutoff of 540 eV", "whole_molecule": {"held_by": "no bond or hydrogen bond, going by distances", "shortest_distances_Å": {"its O to an inhibitor's H": 2.53}, "height_of_its_Mo_above_the_undisturbed_layer's_highest_heavy_atom_Å": 3.6, "bader_charge_of_the_bound_molecule_e": -0.09, "binding_energy_eV": {"r²SCAN+rVV10": -0.62, "rev-vdW-DF2": -0.54, "optB88-vdW": -0.76, "spread": "0.22 eV (35%)"}, "vibrations": "estimated", "desorption": {"log10_prefactor_per_second_at_250_C": 17.9, "log10_rate_constant_per_second": {"r²SCAN+rVV10": [11.8, 13.0, "at once"], "rev-vdW-DF2": [12.8, "at once", "at once"], "optB88-vdW": [10.3, 11.7, 12.7], "spread": [2.5, null, null]}}}, "fastest_reaction_by_r²SCAN+rVV10_at_250_C": {"equation": "[C₅H₄N]* + Mo(cht)(CO)₃ → [C₅H₄N]Mo(cht)(CO)₂* + CO, where the inhibitor's group is in square brackets", "doubts": ["Its way in between the inhibitors wasn't followed all the way from the gas, and may have a higher point.", "Some of these results are doubtful; see the notes after them."], "sort": "an attack at a lone pair of the inhibitor's N", "lengths_at_its_top_Å": {"Mo–C, parting": 3.39, "Mo–N, forming": 2.64}, "barrier_eV": {"r²SCAN+rVV10": 2.71, "rev-vdW-DF2": 2.94, "optB88-vdW": 3.06, "spread": "0.35 eV (13%)"}, "top_eV": {"r²SCAN+rVV10": 2.08, "rev-vdW-DF2": 2.4, "optB88-vdW": 2.3, "spread": "0.32 eV (15%)"}, "reaction_energy_with_the_by_product_in_the_gas_eV": {"r²SCAN+rVV10": 1.74, "rev-vdW-DF2": 2.04, "optB88-vdW": 2.03, "spread": "0.30 eV (17%)"}, "desorption_barrier_of_the_by_product_eV": {"r²SCAN+rVV10": 0.13, "rev-vdW-DF2": 0.14, "optB88-vdW": 0.2, "spread": "0.07 eV (54%)"}, "vibrations": "estimated", "log10_prefactor_per_second_at_250_C": 11.6, "notes_on_the_results": {"doubts": ["Its saddle wasn't followed down to the reactants and the products."]}}, "log10_rate_of_the_fastest_reaction_per_site_per_second": {"r²SCAN+rVV10": [-26.3, -21.9, -18.8], "rev-vdW-DF2": [-30.3, -25.0, -21.3], "optB88-vdW": [-28.7, -23.9, -20.5], "spread": [4.0, 3.1, 2.5]}, "other_reactions": [{"equation": "Mo(cht)(CO)₃ → C₁₀H₇MoO₃* + H*, by C–H scission", "doubts": ["Some of these results are doubtful; see the notes after them."], "r²SCAN+rVV10": {"reaction_energy_eV": -0.13}, "notes_on_the_results": {"doubts": ["Its product has a MoC₁₀H₇O₃ with no bond to the face or the layer. Whether that would stay wasn't calculated.", "The search met a form of the layer that lies 0.26 eV below the one that it was given, and its energies count from that.", "The search moved inhibitors by up to 2.2 Å across the face, and the energies include that. No barrier to those moves was calculated, so the layer may block more than this shows."]}}, {"equation": "Mo(cht)(CO)₃ → Mo(cht)(CO)₂* + CO*", "doubts": ["Its way in between the inhibitors wasn't followed all the way from the gas, and may have a higher point.", "Some of these results are doubtful; see the notes after them."], "r²SCAN+rVV10": {"reaction_energy_eV": -0.59}, "notes_on_the_results": {"doubts": ["The search moved inhibitors by up to 1.7 Å across the face, and the energies include that. No barrier to those moves was calculated, so the layer may block more than this shows."]}}]}}, "precursor_on_a_layer_with_one_molecule_missing": {"W(110)": {"cell": "1.48 nm², with 144 atoms in the slab and its layer, 2×2 k-points and a cutoff of 540 eV", "doubts": ["Some of these results are doubtful; see the notes after them."], "whole_molecule": {"held_by": "no bond or hydrogen bond, going by distances", "shortest_distances_Å": {"its H to an inhibitor's H": 2.09}, "height_of_its_Mo_above_the_undisturbed_layer's_highest_heavy_atom_Å": 2.1, "bader_charge_of_the_bound_molecule_e": -0.05, "binding_energy_eV": {"r²SCAN+rVV10": -0.77, "rev-vdW-DF2": -0.65, "optB88-vdW": -0.93, "spread": "0.28 eV (36%)"}, "vibrations": "estimated", "desorption": {"log10_prefactor_per_second_at_250_C": 17.9, "log10_rate_constant_per_second": {"r²SCAN+rVV10": [10.1, 11.6, 12.6], "rev-vdW-DF2": [11.5, 12.7, "at once"], "optB88-vdW": [8.1, 10.0, 11.3], "spread": [3.4, 2.7, null]}}}, "fastest_reaction_by_r²SCAN+rVV10_at_250_C": {"equation": "Mo(cht)(CO)₃ → C₁₀H₇MoO₃* + H*, by C–H scission", "doubts": ["Some of these results are doubtful; see the notes after them."], "sort": "scission of one of its C–H bonds", "lengths_at_its_top_Å": {"C–H, parting": 1.49}, "reaction_energy_eV": {"r²SCAN+rVV10": -0.15, "rev-vdW-DF2": 0.21, "optB88-vdW": 0.05, "spread": "0.36 eV (240%)"}, "vibrations": "estimated", "log10_prefactor_per_second_at_250_C": 11.0, "notes_on_the_results": {"doubts": ["By r²SCAN+rVV10 at 250 °C its H could return within a second, so its rate holds only if that H is carried off.", "The search took the layer to a lower form. Relaxed alone in r²SCAN+rVV10, it lies 0.18 eV lower for the products on the surface, and that energy counts from it. No barrier to the layer's change was calculated."]}}, "notes_on_the_results": {"doubts": ["The search took the layer to a lower form. Relaxed alone in r²SCAN+rVV10, it lies 0.38 eV lower for the bound precursor, and that energy counts from it. No barrier to the layer's change was calculated."]}}}, "comparison": {"about": "These are calculated steps on ideal slabs, and no forecast of whether or where a film grows, even where the methods agree. A rule that we built on such steps called 22 of 50 published cases of selective deposition rightly (44%), where always saying “no selectivity” gets 25. What follows comes from the same states as the rates above. The precursor's uptake is how often an empty site gains it for at least a second. Where the bound molecule stays that long, every collision is assumed to count, less any that a calculated saddle before that state turns back. Otherwise it's the collisions times the chance of its likeliest reaction that leaves its central atom there. It has a range where a product can fall back or carry that atom off, or where the whole molecule, if it ignored its neighbours, would fill most sites but leaves within a second, as the further step that uses that state up takes a second or no time. Where r²SCAN+rVV10 has a by-product leave within that second, its calculated exit is the further step, and gives no range. By our own criterion the inhibitor stays where a lone molecule takes the layer's form within 100 s at 100 Pa, and then can't return to the gas within a second. A form that loses an H to a metal, or an acidic one to a bare metallic nitride's N or a metal's adsorbed O (whose hop to the metal is assumed), stays instead unless it's over 0.2 eV uphill in free energy, with that H adsorbed or gone as H₂ at 0.1 Pa, and always where we lack the H's energy. The layer is then taken to be complete, unless heat removes one of its molecules, or takes one over the top of a scission on a metal (other than a β hydrogen's), within a second, which may only thin it, and the precursor then has no rate. Nor has it where a form that wouldn't last crosses such a top, or loses one of two fragments other than H, sooner than it returns to the gas. Otherwise, where no form stays the surface is taken to be clean, though a few molecules may still break there, and where only another form does, whose layer wasn't calculated, the precursor has no rate. A layer is full by our own cut-off on what a further molecule gains, and a missing molecule's site is as it was before the inhibitor came. Further bonds, cross-links and reactions of a molecule's leftover ligands are left out, and only a few sorts of loss were searched. A form that has given off a by-product is assumed not to return, though on a hydroxylated oxide it might, by taking a neighbouring OH's proton.", "the_inhibitor's_fate": {"W(110)": {"note": "These leave out its decomposition, which has no calculated rate.", "r²SCAN+rVV10": ["stays unless it decomposes", "stays unless it decomposes", "stays unless it decomposes"], "rev-vdW-DF2": ["stays unless it decomposes", "stays unless it decomposes", "stays unless it decomposes"], "optB88-vdW": ["stays unless it decomposes", "stays unless it decomposes", "stays unless it decomposes"]}, "Si₃N₄": {"r²SCAN+rVV10": ["doesn't stay", "doesn't stay", "doesn't stay"], "rev-vdW-DF2": ["doesn't stay", "doesn't stay", "doesn't stay"], "optB88-vdW": ["doesn't stay", "doesn't stay", "doesn't stay"], "HSE06-D3(BJ)": ["doesn't stay", "doesn't stay", "doesn't stay"], "ωB97M-V": ["doesn't stay", "doesn't stay", "doesn't stay"]}}, "log10_of_the_precursor's_uptake_on_W(110)_over_that_on_Si₃N₄": {"without the inhibitor": {"r²SCAN+rVV10": ["6.9 to 13.5", "6.8 to 12.0", "6.7 to 11.0"], "rev-vdW-DF2": ["7.5 to 15.4", "7.3 to 13.5", "7.2 to 12.2"], "optB88-vdW": ["4.8 to 12.3", "5.1 to 11.0", "5.3 to 10.1"], "spread": [3.1, 2.5, 2.1]}}, "at_250_C": {"the inhibitor": "By r²SCAN+rVV10, on W(110) the inhibitor stays unless it decomposes, and on Si₃N₄ it doesn't stay. On W(110) H₂ removes a better-held molecule of the layer in very roughly 10^1 s (C₅H₄N* + H₂ → pyridine + H*, +0.6 eV), which may only thin it, as it's crowded. What that leaves can differ from the calculated gap. On W(110) no rate is given for the layer's loss by heat.", "without the inhibitor": "By r²SCAN+rVV10, on W(110) the precursor binds by 6.6 eV and stays, and is assumed to be taken up at every collision, which is an upper limit, as any barrier on its way in is left out. On W(110) its bound state already has a bond far longer than in the gas, and so is partly reacted. On Si₃N₄ the precursor is taken up by reacting (Mo(cht)(CO)₃ → Mo(cht)(CO)₂* + CO), at about 10^-8 s⁻¹, or at very roughly 10^-3 s⁻¹ if the product of another path (N–H* + Mo(cht)(CO)₃ → N–Mo(CO)₃(cht·H)*), which can fall back, is used up at once. Its calculated uptake is at least tenfold faster on W(110) by all 3 methods."}}, "run_times": {"about": "Measured hours of all the calculations that this pair draws on, most of which other records share. A card is a GPU.", "programs": ["dft", "dft", "PET-MAD-S 1.6.0", "simple-dftd3 1.7"], "r²SCAN+rVV10": {"core_hours": 1471.77, "card_hours": 1.35}, "rev-vdW-DF2": {"core_hours": 232.33}, "optB88-vdW": {"core_hours": 258.71}, "HSE06-D3(BJ)": {"core_hours": 2.06, "card_hours": 0.06}, "ωB97M-V": {"core_hours": 11.39, "card_hours": 0.12}, "searches, and other runs": {"core_hours": 488.13, "card_hours": 0.25}}}